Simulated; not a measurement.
{"formula": "Ba5Pt2Ag", "space_group": "I4/mcm", "property": "orbital make-up of the electronic states", "method": {"name": "r²SCAN, with Löwdin's projections of the states", "program": "our DFT code", "known_error": "In our tests on 61 crystals, our DFT code and VASP agreed within 0.05 eV on a centre and 1 point on a share nine times in ten, but another choice of orbitals often changes a share by 10 to 60% of itself, and typically moves a centre by 0.1 eV, or by 0.3 for an early metal's d and 0.7 for a metal's p."}, "notes": ["Our DFT code projects the states on free atoms' orbitals, made orthogonal by Löwdin's method, and our own script averages over energy, so counts and shares are approximate.", "A shell's centre is the mean energy of the middle 80% of its filled states, over all its element's atoms, and its marks are the means around their 10% and 90% points. Its count includes its share of the bonds, so a formally empty shell has one too.", "Energies are from the Fermi level, and states are counted down to −12 eV, or −17 for Ba 5p. A shell may have gaps between its marks, so its centre is a mean and needn't be a level. Weight in a distant band can pull a mark far out, and the centre too.", "Densities of states are of both spins, and are converged to about 5%, except beside narrow peaks and in dips. Those at the Fermi level are averaged over about 0.1 eV, so beside a steep edge they take in its tail.", "The rest of the states lies in shells that aren't named, such as most elements' outer s, or in no orbital, as between the atoms. Most metals' empty p shells aren't projected on, so their neighbours' counts and shares take in part of that weight.", "The empty d shell of Ba is projected on for the shares, and not for the counts.", "The d shell of Ba is wide enough to take in part of the neighbours' states, so its weight at the Fermi level can be too high.", "These states are calculated without spin–orbit coupling, which would split Ba 5p and Pt 5d."], "values": {"filled_shells": {"Ba 5p": {"electrons_per_atom": 6.0, "centre_eV": -14.34, "lower_mark_eV": -14.8, "upper_mark_eV": -14.0}, "Pt 5d": {"electrons_per_atom": 9.5, "centre_eV": -2.95, "lower_mark_eV": -3.4, "upper_mark_eV": -2.4}, "Ag 4d": {"electrons_per_atom": 9.9, "centre_eV": -4.69, "lower_mark_eV": -4.7, "upper_mark_eV": -4.6}}, "states_at_the_fermi_level_per_eV_per_atom": 0.64, "mean_states_per_eV_per_atom_in_ranges_from_the_fermi_level": {"−1.5 to 0 eV": 0.42, "−0.3 to 0 eV": 0.54, "0 to 0.3 eV": 0.81, "0 to 1.5 eV": 1.16}, "shares_at_the_fermi_level_percent": {"Ba 5d": 69, "Pt 5d": 4, "the rest": 27}, "states_at_the_fermi_level_per_eV_per_atom_of_its_element": {"Ba 5d": 0.7, "Pt 5d": 0.1, "Ag 4d": 0.025}}, "structure": {"cell": {"a": 8.577, "c": 16.011}, "sites": [["Ba", "4c", 0, 0, 0], ["Ba", "16l", 0.1679, 0.6679, 0.1319], ["Pt", "8h", 0.3706, 0.8706, 0], ["Ag", "4a", 0, 0, 0.25]], "relaxed_in": "r²SCAN", "starting_structure": "a calculated one from the Alexandria database"}, "ground_state": {"method": "r²SCAN", "program": "our DFT code", "energy_above_hull_meV_per_atom": 44, "magnetic_order": "none"}, "notes_on_the_results": {"notes": ["Within 1.5 eV of the Fermi level the density of states, per eV and atom and averaged over about 0.1 eV, is highest (1.46) at +1.30 eV. Unaveraged, it is under 0.002, as in a gap or a very light band, from about −1.89 to −1.09 eV."]}, "run_times": {"this_property": ["Our DFT code, r²SCAN single point with density of states, 2 runs (16 atoms, 5×5×5 k-mesh, 9×9×9 k-mesh for the density of states): 28 to 76 s each on 16 vCPUs.", "Of these, the runs added for the analysis of the shells (methods run: r²SCAN) used 7.5 vCPU-minutes.", "Of these, the runs added for the analysis of the Fermi level (methods run: r²SCAN) used 20 vCPU-minutes.", "A calculation may also rest on runs that weren't added for it."]}}